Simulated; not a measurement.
{"material": "amorphous Hf₆₆Si₂₅Al₉ oxide", "nominal_atomic_percent": {"Al": 3.05, "Hf": 22.34, "O": 66.16, "Si": 8.46}, "how_its_cells_were_made": "The learned potential PET-MAD-S 1.6 cooled 6 melts of about 100 atoms (starting temperature 4100 to 4500 K) at 91 to 99 K/ps, with its pressure corrected to DFT's, to 45% of their starting temperature, and then to 300 K in a few ps. VASP, in r²SCAN+rVV10 without spin, then relaxed each glass's atoms and volume at 0 K. Springs kept the hot anions from pairing. So fast a quench leaves more disorder than a real glass has, and the composition may really crystallise or unmix.", "cells": 6, "density": {"method": "The volume that VASP's r²SCAN+rVV10 gave after the learned potential's quench.", "known_error": "It was 4% from the measured density (root mean square) in 45 oxide glasses and dense films.", "g_per_cm3": 7.19}, "thermal_conductivity": {"method": "Calculated by the harmonic theory of Allen and Feldman, in r²SCAN+rVV10 without spin, by our plane-wave PAW DFT code. That relaxed each cell's atoms again at its volume, to 0.003 eV/Å, and found its force constants by perturbation theory, at 500 eV and Γ. They were interpolated to 4×4×4 wavevectors, with the long-ranged forces of the Born charges. A mode's diffusivity sums its couplings to the others by the heat flux, and we gave that sum's delta function a Gaussian's standard deviation of 1.2 to 1.3 meV, which is four spacings of the lower half of the modes. The modes have Bose–Einstein statistics, and the structure is frozen at every temperature. Anharmonicity, the long free paths of sound waves, any electrons' heat and a film's interfaces are left out.", "known_error": "It usually reads low, and it failed its check on films. For about 55 bulk oxide glasses at room temperature, it gave a median 0.8 of the measured value, and 0.65 to 1.1 for eight in ten. About a quarter of those were measured as diffusivities, which we multiplied by our own heat capacities. For 19 oxide and nitride films the median was 0.8 too, but that range was 0.5 to 1.6, and it predicted the changes between one laboratory's films no better than assuming none. In–Zn and In–Ga–Zn oxides read 0.45 to 0.75, and no oxide of Hf or Zr could be checked. Other temperatures are nearly unchecked, and the cold values can be much lower still, as Si₃N₄'s was at 100 K.", "numerical_tests": "In tests on three to fourteen oxide cells each, other k-points, a higher cutoff or HSE06 moved the value at 300 K by under 2%. Twice the atoms moved Al₂O₃'s by 2%, and SiO₂'s by −1 ± 8%. VASP's force constants, with our own sum, agreed within 3% in two cells.", "cautions": ["Some of these results are doubtful; see the notes after them."], "at_300_k_w_per_m_k": 0.721, "its_standard_error_over_the_cells": 0.02, "by_cell_at_300_k_w_per_m_k": {"1": 0.824, "2": 0.695, "3": 0.746, "4": 0.707, "5": 0.653, "6": 0.702}, "thermal_diffusivity_at_300_k_mm2_per_s": 0.305, "by_temperature_w_per_m_k": {"100 K": 0.352, "150 K": 0.485, "200 K": 0.588, "250 K": 0.664, "300 K": 0.721, "400 K": 0.795, "500 K": 0.839, "600 K": 0.865}, "notes_on_the_results": {"cautions": ["In cell 6, some interpolated modes away from Γ are imaginary, and are left out."]}}, "minimum_thermal_conductivity": {"method": "Cahill and Pohl's formula, for comparison, with the speeds of sound from Voigt's averages of VASP's r²SCAN+rVV10 elastic constants. For those a learned potential proposed how the ions follow a strain.", "known_error": "For about 75 oxides and nitrides, the value at 300 K was a median 1.0 times the measured one, and 0.7 to 1.6 for eight in ten. Such cells' Young's moduli average about a fifth under the measured ones, so the speeds are probably a tenth low.", "longitudinal_and_transverse_speeds_km_per_s": [4.82, 2.51], "at_300_k_w_per_m_k": 0.92, "at_high_temperature_w_per_m_k": 1.0}, "thermodynamics": {"method": "Our harmonic sums over the same r²SCAN+rVV10 modes of our DFT code, at constant volume.", "known_error": "They weren't checked against measurements. They leave out anharmonicity, expansion, the glass transition and the configurational entropy.", "heat_capacity_j_per_g_k": {"100 K": 0.132, "150 K": 0.199, "200 K": 0.253, "250 K": 0.295, "300 K": 0.328, "400 K": 0.373, "500 K": 0.4, "600 K": 0.417}, "vibrational_entropy_at_300_k_j_per_k_and_mole_of_atoms": 18.3, "zero_point_energy_mev_per_atom": 78.5}, "vibrations": {"method": "Our sums over the same harmonic r²SCAN+rVV10 modes and Allen–Feldman diffusivities of our DFT code, with the cells pooled. A participation ratio is 1 where all atoms share a mode's energy equally.", "known_error": "They weren't checked against measurements. In four cells of various glasses, VASP's wavenumbers agreed within about 5 cm⁻¹ (root mean square). So small a cell describes the lowest band poorly, and overstates a localised mode's participation ratio.", "columns": ["per cent of the modes", "their mean diffusivity in mm²/s", "per cent of the conductivity at 300 K", "their mean participation ratio at Γ", "per cent of the infrared intensity at Γ, by the Born charges of every cell"], "by_wavenumber_per_cm": {"0 to 100": [8.9, 0.528, 21.7, 0.2, 0.7], "100 to 200": [16.5, 0.328, 24.0, 0.28, 4.0], "200 to 300": [14.2, 0.268, 15.7, 0.38, 11.3], "300 to 400": [13.1, 0.268, 13.1, 0.35, 14.2], "400 to 500": [12.4, 0.26, 10.4, 0.32, 16.8], "500 to 600": [10.9, 0.249, 7.3, 0.29, 14.4], "600 to 700": [7.0, 0.282, 4.4, 0.25, 8.6], "700 to 800": [5.2, 0.199, 1.9, 0.17, 5.9], "800 to 900": [4.2, 0.123, 0.7, 0.1, 7.5], "900 to 1000": [4.3, 0.14, 0.6, 0.1, 8.7], "1000 to 1100": [2.7, 0.161, 0.3, 0.07, 6.6], "1100 to 1200": [0.5, 0.104, 0.0, 0.03, 1.4]}}, "dielectric_response": {"method": "Perturbation theory in r²SCAN+rVV10 by our DFT code, on a shifted 2×2×2 mesh, with the ions' part from the harmonic modes at Γ. One soft mode can dominate that part in a cell, so these are medians over every cell.", "known_error": "These weren't themselves checked against measurements. In 356 oxide cells both constants were a median 2% above those of a method in VASP, whose static constant erred by about 25% against measured oxides. That one was 1.6 to 1.8 times too high for five of nine films with much La or Zr, and only 0.4 to 0.6 of the four highest measured constants, those of Nb₂O₅, SrTa₂O₆, LaLuO₃ and a bismuth borate.", "electronic_dielectric_constant": 3.66, "static_dielectric_constant": 14.1, "mean_born_charges_e": {"Al": 2.99, "Hf": 4.82, "O": -2.21, "Si": 3.53}}, "run_times": ["r²SCAN+rVV10 relaxation, perturbation theory with a field and Allen–Feldman sums in our DFT code, 6 runs (98 to 101 atoms): 603 to 837 s each on 16 vCPUs (AMD EPYC, Intel Xeon)."]}